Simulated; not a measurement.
{"formula": "BaLaAgTeSe2", "space_group": "Cmcm", "property": "electronic permittivity and Born charges", "method": {"name": "HSE06 perturbation theory, with the ions held, on the structure from r²SCAN+rVV10", "program": "dft", "known_error": "In our tests of HSE06 on 19 crystals without moments, the electronic permittivity was typically 2% from the measured one, and at worst 35% too low."}, "notes": ["The indices and the reflectance, at normal incidence, hold well below the gap and above the vibrations, and the polarisability is by Clausius and Mossotti's relation. A single permittivity is a mean over directions, and the single index and the reflectance follow from the mean electronic permittivity. The principal indices are listed lowest first, and the birefringence is their spread.", "Tensors have x along a and y in the plane of a and b, and a Born tensor is that of the atom at its site's listed position, with a row for each direction of the field.", "The structure's stability wasn't tested in HSE06.", "The values leave out spin–orbit coupling.", "The remaining notes are on the crystal's structure and ground state.", "r²SCAN+rVV10 puts Cu's and Ag's filled d levels too high, so such a compound's gap is typically 0.6 to 1.1 eV too narrow, and can close.", "With spin–orbit coupling a gap in r²SCAN+rVV10 is usually too narrow, so it needn't be nearer the real one than the gap without."], "caution": "Some of these results are doubtful; see the notes after them.", "structure": {"cell": {"a": 4.412, "b": 14.653, "c": 11.638}, "sites": [["Ag", "4c", 0, 0.4765, 0.25], ["Ba", "4c", 0, 0.7719, 0.25], ["La", "4a", 0, 0, 0], ["Te", "4c", 0, 0.0933, 0.25], ["Se", "8f", 0, 0.3677, 0.0677]], "relaxed_in": "r²SCAN+rVV10", "starting_structure": "a calculated one from the Open Quantum Materials Database"}, "values": {"electronic_permittivity": 6.28, "refractive_index": 2.51, "principal_refractive_indices": [2.401, 2.534, 2.577], "birefringence": 0.176, "reflectance_below_the_gap": 0.184, "electronic_polarisability_Å3_per_formula_unit": 28.6, "electronic_permittivity_tensor": [[6.64, 0, 0], [0, 5.76, 0], [0, 0, 6.42]], "born_charges_e": [{"site": "Ag", "mean": 0.56}, {"site": "Ba", "mean": 2.91, "tensor": [[2.9, 0, 0], [0, 3.51, 0], [0, 0, 2.32]]}, {"site": "La", "mean": 3.81, "tensor": [[4.55, 0, 0], [0, 2.36, 0.03], [0, -0.31, 4.52]]}, {"site": "Te", "mean": -2.29, "tensor": [[-1.96, 0, 0], [0, -2.09, 0], [0, 0, -2.81]]}, {"site": "Se", "mean": -2.5, "tensor": [[-3.02, 0, 0], [0, -2.17, 0.35], [0, 0.5, -2.29]]}]}, "ground_state": {"method": "r²SCAN+rVV10", "program": "dft", "energy_above_hull_meV_per_atom": 40, "magnetic_order": "none"}, "notes_on_the_results": {"notes": ["Those differ slightly, which adds to the error of any difference between the runs, and can by itself fail a check.", "The field's first k-mesh was too coarse, so HSE06's response is from a finer one."]}, "run_times": {"this_property": ["HSE06 single point (12 atoms, 12 k-points): 25 s on 16 vCPUs (Intel Xeon).", "HSE06 DFPT permittivity and Born charges with their ground state (12 atoms, 12 k-points): 9.1 min on 16 vCPUs (AMD EPYC).", "r²SCAN DFPT permittivity and Born charges with their ground state (12 atoms, 12 k-points): 7.5 min on 4 vCPUs (Intel Xeon).", "r²SCAN DFPT permittivity and Born charges with their ground state (12 atoms, 48 k-points, further k-points of its own for the field's response): 50 s on 16 vCPUs (AMD EPYC).", "HSE06 DFPT permittivity and Born charges with their ground state (12 atoms, 81 k-points, further k-points of its own for the field's response): 4.5 min on 32 vCPUs (Intel Xeon).", "Together these used 5.6 vCPU-hours."]}}